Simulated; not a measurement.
{"formula": "Ir", "space_group": "Fm-3m", "property": "dilute substitutional solute", "of": {"solute": "Sr"}, "method": {"name": "r²SCAN supercell, relaxed in a fixed cell and corrected for its strain", "program": "dft", "known_error": "In pure non-magnetic metals, plain r²SCAN missed 22 measured heats of solution by 0.13 eV on average and up to 0.5, 32 changes of volume by 0.6 Å³ and up to 3.8, with transition metals' the worst, and 18 bindings with a vacancy by 0.07 eV and up to 0.2, and all three heats at saturation were 0.3 to 0.7 eV too high."}, "notes": ["One atom of Sr took the place of one of Ir in a supercell of 48 atoms that repeats every 9.4 Å, and the atoms were relaxed in the fixed cell.", "No site between the atoms was calculated. Each relaxation kept its starting symmetry, so a lower form with less would have been missed. Zero-point motion and the entropy of vibrations are left out.", "The values leave out spin–orbit coupling."], "caution": "Some of these results are doubtful; see the notes after them.", "structure": {"cell": {"a": 3.844}, "sites": [["Ir", "4a", 0, 0, 0]], "relaxed_in": "r²SCAN", "starting_structure": "a measured one from the Crystallography Open Database"}, "values": {"replaces": "Ir", "heat_of_solution_from_its_element_eV": 3.12, "heat_of_solution_at_saturation_eV": 4.26, "change_of_volume_Å3_per_solute_atom": 10.2, "strongest_binding_with_a_neighbouring_vacancy_eV": 0.7}, "ground_state": {"method": "r²SCAN", "program": "dft", "energy_above_hull_meV_per_atom": 0, "magnetic_order": "none"}, "notes_on_the_results": {"notes": ["Its heat of solution is 3.12 eV, counted from fcc Sr (space group Fm-3m, ferromagnetic in r²SCAN, unlike the real metal; the moments lower it by about 8 meV per atom). At saturation the heat is 4.26 eV, with a chemical potential, counted from the element at 0 K, of −1.14 eV for Sr, in equilibrium with solid SrIr₂ from our own calculations. That heat depends on how stable solid SrIr₂ really is, for which only a predicted structure was used. The higher that is, the less dissolves.", "Relaxing moves the nearest atoms: 12 Ir by 0.08 Å outwards on average. By the cell's stress and the host's bulk modulus, each atom of Sr would swell the crystal by 10.2 Å³, or 71% of a mean atom's volume. For the fixed cell's strain, 0.12 eV has been taken off its energy there. For so large a misfit, larger cells changed the heats by up to 0.2 eV in our tests. No moment was put on the solute.", "Its binding energy with a vacancy of Ir at 2.72 Å is 0.70 eV, so they attract. There the Sr moves 0.49 Å towards the empty site, which is 18% of the way. That is counted from the solute and the vacancy in cells of their own, with every cell corrected for its strain.", "The remaining notes are on the crystal's structure and ground state.", "Learned potentials relaxed some other structures of this formula and put them higher, and DFT didn't calculate them, so one may still be lower."]}, "run_times": {"this_property": ["Choice of a supercell: 4 s on 16 vCPUs (AMD EPYC).", "r²SCAN single point, 3 runs (1 atom, 10,368 k-points): 27 to 28 s each on 4 vCPUs (AMD EPYC), summing to 82 s.", "r²SCAN single point, 6 runs: from 49 s (48 atoms, 3×3×3 k-mesh, spin-polarised) to 4.3 min (47 atoms, 6×6×6 k-mesh) on 16 vCPUs (AMD EPYC), summing to 13 min.", "r²SCAN relaxation in a fixed cell, 6 runs (3×3×3 k-mesh): from 30 s (47 atoms, 5 steps) to 1.8 min (47 atoms, 6 steps) on 16 vCPUs (AMD EPYC), summing to 5.2 min.", "Together these used 5.0 vCPU-hours.", "Its runs, timed or not, include those on the perfect crystal, but not any shared ones behind its elements' energies and its competing phases."]}}